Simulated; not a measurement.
{"formula": "GaAl2P3", "space_group": "Cc", "property": "point defect", "of": {"defect": "P on Ga's site"}, "method": {"name": "r²SCAN supercell at one k-point, searched from several starting structures in PBEsol, corrected for its size, and set against HSE06's band edges", "program": "VASP 6.6.1, with our DFT code for the band edges and the permittivity, and pydefect 0.10.1 for the correction", "known_error": "This sort of defect wasn't checked systematically, but donors' levels deeper than 0.1 eV were 0.4 eV from measured ones on average, and anion vacancies' 0.6 eV; formation energies were 0.5 eV off for Schottky and Frenkel pairs, nearly all in halides, and a like calculation of neutral oxygen vacancies was 0.8 eV off."}, "notes": ["The remaining notes are on the crystal's structure and ground state.", "The gap in r²SCAN is typically 20 to 30% too narrow, by our tests."], "caution": "Some of these results are doubtful; see the notes after them.", "structure": {"cell": {"a": 6.702, "b": 11.606, "c": 6.701, "beta": 109.48}, "sites": [["Ga", "4a", 0, 0.083, 0], ["Al", "4a", 0.0002, 0.2499, 0.5001], ["Al", "4a", 0.4996, 0.0834, 0.5], ["P", "4a", 0.3749, 0.4168, 0.1252], ["P", "4a", 0.3752, 0.2503, 0.6251], ["P", "4a", 0.3749, 0.0834, 0.125]], "relaxed_in": "r²SCAN", "starting_structure": "a calculated one from the Alexandria database"}, "values": {"host_band_gap_eV": 2.29, "stable_charges": [2, 1, 0, -1], "transition_levels": [{"charges": "+2/+1", "above_valence_band_eV": 1.18, "below_conduction_band_eV": 1.11}, {"charges": "+1/0", "above_valence_band_eV": 1.44, "below_conduction_band_eV": 0.85}, {"charges": "0/-1", "above_valence_band_eV": 2.22, "below_conduction_band_eV": 0.07}], "formation_energy_with_fermi_level_at_valence_band_top_eV": {"+2": -0.57, "+1": 0.61, "0": 2.05, "-1": 4.26, "-2": 6.87}, "formation_energy_with_fermi_level_in_mid_gap_eV": 1.72, "growth_for_these_energies": {"favours_the_defect": "most", "chemical_potentials_from_elements_at_0_K_eV": {"P": 0.0, "Ga": -1.05}, "in_equilibrium_with": ["elemental P", "solid GaP from the Materials Project"]}, "opposite_growth": {"chemical_potentials_from_elements_at_0_K_eV": {"P": -1.05, "Ga": 0.0}, "in_equilibrium_with": ["elemental Ga", "solid GaP from the Materials Project"], "adds_to_formation_energy_eV": 2.1}, "unpaired_electrons": {"+2": 0, "+1": 1, "0": 0, "-1": 1}, "capture_of_a_carrier": {"charge_before": 1, "captures": "hole", "zero_phonon_line_eV": 1.18, "relaxation_energy_eV": 0.3, "mean_phonon_energy_meV": 37, "huang_rhys_factor": 8.0, "classical_barrier_to_nonradiative_capture_eV": 0.65, "emission_peak_if_radiative_eV": 0.88, "emission_width_at_300_K_eV": 0.32}}, "ground_state": {"method": "r²SCAN", "program": "our DFT code", "energy_above_hull_meV_per_atom": 3, "magnetic_order": "none"}, "notes_on_the_results": {"notes": ["Charges from +2 to −2 were calculated, in a supercell of 48 atoms whose images lie 10.2 Å apart. There, at one mean-value k-point, away from Γ, VASP relaxed 20 defect structures with PBEsol, and then, with r²SCAN, the best at each charge that the defect held. A relaxation stops, often at its first step in the second functional, once it is predicted to gain under 4 meV more in the first or 8 meV in the second, and that gain is counted. One that runs out of steps may have up to 50 meV left. The size correction (after Kumagai and Oba) uses a static permittivity of 10.1.", "Aligned by the mean electrostatic potential, HSE06's valence-band top lies 0.30 eV below r²SCAN's, and its conduction-band bottom 0.07 eV above r²SCAN's, whose gap is 1.93 eV with the supercell's settings. Unless it is said below, a deep level stays put while those edges move, so its depth changes by that edge's shift.", "At a charge of +2, it has 4 P at 2.25 Å, where Ga had 4 P at 2.37 Å. At a charge of +1, with one unpaired electron and 54% of the atoms' spin on two P, it has 4 P at 2.30 to 2.42 Å, where Ga had 4 P at 2.37 Å. At a charge of 0, it has 3 P at 2.23 Å, where Ga had 4 P at 2.37 Å (of which 1 P is now 3.48 Å away), and lies 1.2 Å off the site. At a charge of −1, with one unpaired electron and 55% of the atoms' spin on two P, it has 3 P at 2.29 to 2.33 Å, where Ga had 4 P at 2.37 Å (of which 1 P is now 3.27 Å away), and lies 1.0 Å off the site.", "These energies put the crystal 3 meV per atom above its competing phases of other formulas, which is within the functional's error, so it is taken as level with them, which narrows the chemical potentials' range or fixes them.", "At a charge of +1 the defect can capture a hole from the valence-band top, which frees 1.18 eV. The atoms then move, by 1.5 amu^½ Å in mass-weighted distance, and give 0.30 eV to phonons, so the emission peaks at 0.88 eV. Of that relaxation, 0.04 eV is the correction for the cell's size, mostly for the ions' polarisation beyond it. The motion and its forces are only those within the cell. By the forces that set off that motion, the phonons' mean energy is 37 meV, and so the Huang–Rhys factor is 8.0. That makes the band 0.25 eV wide at half its height in the cold, and 0.32 eV at 300 K. The two states' parabolas cross 0.65 eV up, which is the classical barrier to capture without light. Any error in HSE06's gap passes into these energies. Stiff modes rule the phonons' mean energy, so the Huang–Rhys factor is a lower bound. In our tests in GaN, this method's emission peaks were 0.15 to 0.9 eV too low.", "With the Fermi level less than 0.28 eV above the valence-band top its energy is below zero, so it would form until it had pushed the Fermi level back.", "The level (0/−1) lies so near the conduction-band bottom that the charge −1 may not be stable. Only the nearest neighbours are listed, so longer bonds may be left out."]}, "run_times": {"this_property": ["Our DFT code, r²SCAN single point (12 atoms, 36 k-points): 8 s on 4 vCPUs (AMD EPYC).", "Our DFT code, HSE06 single point with band energies (12 atoms, 36 k-points, bands at 2 k-points): 63 s on 16 vCPUs (AMD EPYC).", "Our DFT code, r²SCAN single point with band energies (12 atoms, 84 k-points, bands at 4 k-points): 11 s on 4 vCPUs (AMD EPYC).", "Our DFT code, r²SCAN DFPT Γ-point phonons, permittivity and Born charges with their ground state (12 atoms, 4×4×4 k-mesh, 6×6×6 k-mesh for the density and further k-points of its own for the field's response): 83 s on 16 vCPUs (AMD EPYC).", "pydefect, finite-size charge corrections, 21 runs: 1 to 3 s each on 4 vCPUs, summing to 46 s.", "Its runs, timed or not, include those on the perfect crystal, and any on an element, but not those behind its hull of competing phases."]}}